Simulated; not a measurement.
{"formula": "BaSnF6", "space_group": "R-3", "property": "point defect", "of": {"defect": "interstitial Ba"}, "method": {"name": "r²SCAN supercell at one k-point, searched from several starting structures in PBEsol, corrected for its size, and set against HSE06's band edges", "program": "VASP 6.6.1, with our DFT code for the band edges and the permittivity, and pydefect 0.10.1 for the correction", "known_error": "This sort of defect wasn't checked systematically, but donors' levels deeper than 0.1 eV were 0.4 eV from measured ones on average, and anion vacancies' 0.6 eV; formation energies were 0.5 eV off for Schottky and Frenkel pairs, nearly all in halides, and a like calculation of neutral oxygen vacancies was 0.8 eV off."}, "notes": ["Charges from +2 to 0 were calculated, in a supercell of 64 atoms whose images lie 9.9 Å apart. There, at one mean-value k-point, away from Γ, VASP relaxed seven defect structures with PBEsol, and then, with r²SCAN, the best at each charge that the defect held. A relaxation stops, often at its first step in the second functional, once it is predicted to gain under 4 meV more in the first or 8 meV in the second, and that gain is counted. One that runs out of steps may have up to 50 meV left. The size correction (after Kumagai and Oba) uses a static permittivity of 8.5 to 8.6 by axis.", "Only its likeliest places were calculated, so a lower one may have been missed. Only the nearest neighbours are listed, so longer bonds may be left out.", "The remaining notes are on the crystal's structure and ground state.", "The gap of a halide in r²SCAN is typically 25 to 35% too narrow, by our tests."], "caution": "Some of these results are doubtful; see the notes after them.", "structure": {"cell": {"a": 7.407, "c": 7.383}, "sites": [["Ba", "3a", 0, 0, 0], ["Sn", "3b", 0, 0, 0.5], ["F", "18f", 0.0669, 0.2346, 0.6657]], "relaxed_in": "r²SCAN", "starting_structure": "a calculated one from the Materials Project"}, "values": {"stable_charges": null, "transition_levels": null, "formation_energy_with_fermi_level_at_valence_band_top_eV": null, "formation_energy_with_fermi_level_in_mid_gap_eV": null}, "ground_state": {"method": "r²SCAN", "program": "our DFT code", "energy_above_hull_meV_per_atom": 0, "magnetic_order": "none"}, "notes_on_the_results": {"notes": ["The band edges are HSE06's, by our DFT code, 7.8 eV apart. Aligned by the mean electrostatic potential, HSE06's valence-band top lies 1.13 eV below r²SCAN's, and its conduction-band bottom 0.34 eV above r²SCAN's, whose gap is 6.38 eV with the supercell's settings. These values leave out spin–orbit coupling, which hardly changes the ground state's gap. Unless it is said below, a deep level stays put while those edges move, so its depth changes by that edge's shift.", "The defect's levels aren't settled, since at a charge of +2 the whole cell rearranged. Started from the same rearrangement, the perfect supercell gains nothing that matters in PBEsol, so the rearrangement is the defect's own, and reaches too far for this cell.", "The study goes on without counting those runs of the defect, so none of the numbers below is settled. As the Fermi level rises through the gap, the defect's charge goes from +2 to 0. (+2/0) lies 5.10 eV above the valence-band top and 2.75 eV below the conduction-band bottom. It takes more than one electron at once (negative U), and there the charge +1 lies 0.19 eV higher.", "At a charge of +2, it has 7 F at 2.37 to 2.88 Å, and one Ba atom has moved 1.2 Å away from it. At a charge of 0, it has 9 F at 2.41 to 2.83 Å, and one F atom has moved 2.0 Å towards it.", "Formation energy, not settled: 2.80 eV with the Fermi level in mid-gap (−5.04 eV at the valence-band top and 5.16 eV at the conduction-band bottom), under the conditions of growth that favour the defect most, with a chemical potential, counted from the element at 0 K, of −5.62 eV for Ba, in equilibrium with solid BaF₂ from the Materials Project and solid BaSnF₄ from the Materials Project. Under the conditions that favour it least, it costs 6.05 eV more. Where the energy is below zero, the defect would form until it had moved the Fermi level.", "At a charge of 0 the defect can capture a hole from the valence-band top, which frees 4.91 eV. Its luminescence isn't settled, since its levels aren't, so these numbers are only for information. The atoms then move, by 9.2 amu^½ Å in mass-weighted distance, and give 2.12 eV to phonons, so the emission peaks at 2.79 eV. Of that relaxation, 0.51 eV is the correction for the cell's size, mostly for the ions' polarisation beyond it. The motion and its forces are only those within the cell. By the forces that set off that motion, the phonons' mean energy is 32 meV, and so the Huang–Rhys factor is 66. That makes the band 0.62 eV wide at half its height in the cold, and 0.83 eV at 300 K. The two states' parabolas cross 0.92 eV up, which is the classical barrier to capture without light. Any error in HSE06's gap passes into these energies. This capture is at the level (+1/0), 4.91 eV above the valence-band top and 2.94 eV below the conduction-band bottom. That isn't among the levels above, since the state at a charge of +1 misses being stable by 0.19 eV where it comes nearest. In that state, with one unpaired electron and 54% of the atoms' spin on one Sn, it has 9 F at 2.41 to 2.91 Å, and 2 F atoms have moved 1.5 to 1.9 Å away from it.", "At a charge of +2 and +1 at least one starting structure didn't settle, or rearranged the whole cell, and is left out. No run was made at a negative charge, since the search stops where PBEsol shows no level of the defect's own for more electrons, so such a state isn't ruled out.", "These further numbers aren't settled. Another state at a charge of +2 isn't counted, since the whole cell rearranged. If it is counted, then by r²SCAN's own states, at +2, +1 and 0, (+2/0) lies 2.69 eV below the conduction-band bottom. The formation energy in mid-gap is then 2.69 eV, under the conditions of growth that favour the defect most."]}, "run_times": {"this_property": ["Our DFT code, r²SCAN single point (8 atoms, 81 k-points): 6 s on 4 vCPUs (AMD EPYC).", "Our DFT code, HSE06 single point (8 atoms, 54 k-points): 15 s on 16 vCPUs (AMD EPYC).", "Our DFT code, r²SCAN single point with band energies (8 atoms, 160 k-points, bands at 4 k-points): 7 s on 4 vCPUs (AMD EPYC).", "Our DFT code, r²SCAN DFPT Γ-point phonons, permittivity and Born charges with their ground state (8 atoms, 81 k-points, further k-points of its own for the field's response): 13 s on 16 vCPUs (AMD EPYC).", "pydefect, finite-size charge corrections, 10 runs: 2 to 4 s each on 4 vCPUs (Intel Xeon), summing to 28 s.", "Its runs, timed or not, include those on the perfect crystal, and any on an element, but not those behind its hull of competing phases."]}}